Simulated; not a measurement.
{"formula": "LaZnPO", "space_group": "P4/nmm", "property": "point defect", "of": {"defect": "S on P's site"}, "method": {"name": "r²SCAN supercell at one k-point, searched from several starting structures in PBEsol, relaxed in VASP, given its energies by single points in our DFT code, corrected for its size, and set against HSE06's band edges", "program": "VASP 6.6.1 for the supercells' structures, with our DFT code for their energies, our DFT code for the band edges and the permittivity, and pydefect 0.10.1 for the correction", "known_error": "Twenty donors' levels were 0.15 eV from measured ones on average, but the seven deeper than 0.1 eV were 0.4 off and the worst 1.4; formation energies were 0.5 eV off for Schottky and Frenkel pairs, nearly all in halides, and a like calculation of neutral oxygen vacancies was 0.8 eV off. All those tests but the oxygen vacancies' had VASP's energies for the supercells, and not our DFT code's. The cells weren't relaxed again in our DFT code, which would usually change the energies only slightly."}, "notes": ["Charges from +1 to −1 were calculated, in a supercell of 64 atoms whose images lie 11.4 Å apart. There, at one mean-value k-point, away from Γ, VASP relaxed nine defect structures with PBEsol, and then, with r²SCAN, the best at each charge that the defect held. A relaxation stops, often at its first step in the second functional, once it is predicted to gain under 4 meV more in the first or 8 meV in the second, and that gain is counted. One that runs out of steps may have up to 50 meV left. The size correction (after Kumagai and Oba) uses a static permittivity of 19 to 26 by axis.", "Only the nearest neighbours are listed, so longer bonds may be left out."], "caution": "Some of these results are doubtful; see the notes after them.", "structure": {"origin_choice": 2, "cell": {"a": 4.028, "c": 8.94}, "sites": [["La", "2c", 0.25, 0.25, 0.3608], ["Zn", "2a", 0.75, 0.25, 0], ["P", "2c", 0.25, 0.25, 0.8388], ["O", "2b", 0.75, 0.25, 0.5]], "relaxed_in": "r²SCAN", "starting_structure": "a calculated one from the Materials Project"}, "values": {"host_band_gap_eV": 1.43, "stable_charges": [1, 0], "transition_levels": [{"charges": "+1/0", "above_valence_band_eV": 1.43, "below_conduction_band_eV": 0.01, "kind": "shallow donor"}], "formation_energy_with_fermi_level_at_valence_band_top_eV": {"+1": -0.39, "0": 1.04}, "formation_energy_with_fermi_level_in_mid_gap_eV": 0.33, "growth_for_these_energies": {"favours_the_defect": "most", "chemical_potentials_from_elements_at_0_K_eV": {"S": -1.97, "P": -0.69}, "in_equilibrium_with": ["elemental Zn", "solid Zn₃P₂ from the Materials Project", "solid La₂O₂S from the Materials Project"]}}, "ground_state": {"method": "r²SCAN", "program": "our DFT code", "energy_above_hull_meV_per_atom": 0, "magnetic_order": "none"}, "notes_on_the_results": {"notes": ["Aligned by the mean electrostatic potential, HSE06's valence-band top lies 0.29 eV below r²SCAN's, and its conduction-band bottom 0.22 eV above r²SCAN's, whose gap is 0.93 eV with the supercell's settings. Unless it is said below, a deep level stays put while those edges move, so its depth changes by that edge's shift.", "The formation energies and levels are from single points in our DFT code with r²SCAN, at the same k-point, on the structures that VASP relaxed: the perfect cell's and the defect's at charges of +1 and −1. The elements' energies are our DFT code's too, as the chemical potentials are. The structures, the spins, the orbitals that decide which states count and the band masses are VASP's. So are r²SCAN's own gap and band edges above.", "The level (+1/0) is shallow: no deeper state of its electron was found by a search that began in PBEsol, and a hydrogen-like model with a calculated band mass of 0.27 free-electron masses binds it by under 0.01 eV.", "At a charge of +1, it has 4 Zn at 2.54 to 2.58 Å and 4 La at 3.42 Å, where P had 4 Zn at 2.48 Å and 4 La at 3.36 Å.", "Much of the conduction-band bottom lies on La, whose 4f levels r²SCAN misplaces, so the defect's levels are less sure than usual. At a charge of −1 the extra electrons spread widely from each of the search's usual starting structures that settled in PBEsol, whose conduction band lies too low. So three distorted starting structures were relaxed again at a k-point where that band lies 0.67 eV higher. The lowest structure that kept those electrons localised was relaxed in r²SCAN at the usual k-point, and kept them there too.", "These numbers aren't settled, and are only for information. With the Fermi level at the valence-band top, the formation energy came out at 3.36 eV at a charge of −1.", "O₂ is taken as no richer than at 1000 K and 1 bar, and all else is at 0 K. With the Fermi level less than 0.39 eV above the valence-band top its energy is below zero, so it would form until it had pushed the Fermi level back.", "The remaining notes are on the crystal's structure and ground state.", "At its size, the gap in r²SCAN is typically 20 to 40% too narrow, by our tests, and can be under half the real one."]}, "run_times": {"this_property": ["Our DFT code, r²SCAN single point (8 atoms, 64 k-points): 7 s on 4 vCPUs (AMD EPYC).", "Our DFT code, HSE06 single point with band energies (8 atoms, 147 k-points, bands at 2 k-points): 52 s on 16 vCPUs (AMD EPYC).", "Our DFT code, r²SCAN single point with band energies (8 atoms, 128 k-points, bands at 4 k-points): 7 s on 4 vCPUs (AMD EPYC).", "Our DFT code, r²SCAN DFPT Γ-point phonons, permittivity and Born charges with their ground state (8 atoms, 144 k-points, 486-point k-mesh for the density and further k-points of its own for the field's response): 33 s on 16 vCPUs (AMD EPYC).", "pydefect, finite-size charge corrections, 9 runs: 2 to 3 s each on 4 vCPUs (AMD EPYC), summing to 22 s.", "Our DFT code, r²SCAN single point, 3 runs (64 atoms, 1 k-point): from 21 s (charged cell) to 25 s on 4 vCPUs (Intel Xeon), summing to 70 s.", "Its runs, timed or not, include those on the perfect crystal, and any on an element, but not those behind its hull of competing phases."]}}